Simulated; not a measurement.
{"formula": "Ba3MgTa2O9", "space_group": "P-3m1", "property": "an insulator's optical gap, which is its quasiparticle gap less the exciton's binding", "method": {"name": "G₀W₀ with the Bethe–Salpeter equation, starting from the crystal as relaxed in r²SCAN", "program": "dft", "as_run": ["Optical gap by G₀W₀ and the Bethe–Salpeter equation, in the DFT code, from r²SCAN's states on its structure from r²SCAN. Spin–orbit coupling, phonons and the ions' screening are left out."], "by_quantity": ["optical gap: G₀W₀ and the Bethe–Salpeter equation, for the lowest exciton, which may be dark or indirect; estimated for the indirect exciton, with the direct one at 4.90 eV"], "in_general": "The lowest singlet exciton's binding energy is taken off G₀W₀'s gap from r²SCAN, which copper can make 1 eV too low. Spin–orbit coupling, phonons and the ions' screening are left out. The result missed 45 measured optical gaps above 3 eV by 0.4 eV on average, against HSE06's 0.8. It was 0.3 eV too high in d⁰ and f⁰ oxides under 5 eV, probably partly because our basis is incomplete, and averaged 0.3 too low above 5 eV. The DFT code calculates the quasiparticle levels and solves the equation. Our own scripts extrapolate both in k-points and basis, subtract the binding from the gap, and use the Wannier–Mott formula for an exciton that is too wide.", "caveats": ["No parameter was fitted to measurement, but r²SCAN is G₀W₀'s usual start here because it came nearest to measured gaps in tests, which may have included this crystal."]}, "notes": ["Optical gap by G₀W₀ and the Bethe–Salpeter equation, in the DFT code, from r²SCAN's states on its structure from r²SCAN. Spin–orbit coupling, phonons and the ions' screening are left out."], "caution": "Some of these results are doubtful; see the notes after them.", "structure": {"cell": {"a": 5.781, "c": 7.102}, "sites": [["Ba", "1a", 0, 0, 0], ["Ba", "2d", "1/3", "2/3", 0.3363], ["Mg", "1b", 0, 0, 0.5], ["Ta", "2d", "1/3", "2/3", 0.823], ["O", "3e", 0.5, 0, 0], ["O", "6i", 0.1719, 0.8281, 0.6752]], "relaxed_in": "r²SCAN", "starting_structure": "a measured one from the Crystallography Open Database"}, "values": {"optical_gap_by_G₀W₀_and_the_Bethe–Salpeter_equation_in_eV": "4.66 (estimated for the indirect exciton, with the direct one at 4.90 eV)", "energy_of_the_lowest_direct_exciton_by_G₀W₀_and_the_Bethe–Salpeter_equation_in_eV": 4.9, "excess_of_the_least_direct_gap_over_the_band_gap_by_G₀W₀_before_the_exciton_in_eV": 0.24, "binding_energy_of_the_exciton_that_the_optical_gap_counts_in_eV": 0.77, "band_gap_by_G₀W₀_before_the_exciton_in_eV": 5.43, "is_found_to_have_a_dark_or_weak_lowest_exciton_with_no_bright_line_within_0.4_eV_(counted_as_no_if_its_brightness_isn't_calculated)": false}, "notes_on_the_results": {"notes": ["Band gap by G₀W₀: 5.43 eV, indirect, from A to Γ. The least direct gap is 5.67 eV, at Γ.", "On r²SCAN's bands, all moved by one shift, the equation binds the lowest singlet exciton by 0.81 eV below the least direct gap, with an electronic permittivity of 3.94 in the random-phase approximation, after numerical corrections to the 0.83 and 0.81 eV that meshes of 64 and 100 k-points give. On G₀W₀'s own levels, by a run on a coarse mesh, that becomes 0.77 eV.", "The lowest singlet is dark, with an oscillator strength under 0.0001 per nm³. It sets the optical gap all the same, since it can still absorb a little, by itself or with a phonon. Where the first bright line lies isn't settled.", "Optical gap: 4.66 eV, with a numerical error of about 0.09 eV. That is an estimate of the indirect exciton's energy. Only the direct exciton is calculated, which lies at 4.90 eV, and the indirect one is taken to be bound as strongly. A compact exciton gains less from an indirect gap, so the real edge may lie somewhat higher. Light makes an indirect exciton only with a phonon, so absorption begins weakly.", "Spin–orbit coupling narrows r²SCAN's gap by 0.08 eV, which isn't included."], "on_the_method": {"caveats": ["Optical gap: 4.66 eV, with a numerical error of about 0.09 eV. That is an estimate of the indirect exciton's energy."], "uncertainty_of_the_calculation": {"optical gap": "0.09 eV"}}}, "run_times": {"this_calculation": ["G₀W₀@r²SCAN quasiparticle energies with their ground state, 4 runs (15 atoms): from 56 s (2×2×2 k-mesh, 527 bands, 100 eV screening cutoff) to 9.3 min (2×2×2 k-mesh, 1,063 bands, 165 eV screening cutoff) on 4 vCPUs (AMD EPYC), summing to 15 min.", "G₀W₀@r²SCAN quasiparticle energies with their ground state, 2 runs (15 atoms): 97 s (36 k-points, 527 bands, 100 eV screening cutoff) and 19 min (2×2×2 k-mesh, 2,031 bands, 260 eV screening cutoff) on 16 vCPUs.", "r²SCAN single point with band energies, 2 runs (15 atoms): 5 s (4×4×4 k-mesh, bands at 7 k-points) and 11 s (243 k-points, bands at 14 k-points) on 4 vCPUs (AMD EPYC).", "r²SCAN single point with band energies (15 atoms, 243 k-points, bands at 53 k-points): 6 s on 16 vCPUs (AMD EPYC).", "r²SCAN DFPT permittivity and Born charges with their ground state (15 atoms, 72 k-points, 72-point k-mesh for the field's response in a reduced basis, 256-point k-mesh for the sum of the electric susceptibility): 46 s on 16 vCPUs (AMD EPYC).", "BSE@r²SCAN singlet and triplet excitons with their ground state and RPA screening, 5 runs (15 atoms): from 16 s (48 k-points, 19 valence and 8 conduction bands, 165 empty bands in the screening, 50 eV screening cutoff) to 4.3 min (48 k-points, 28 valence and 39 conduction bands, 539 empty bands in the screening, 110 eV screening cutoff) on 16 vCPUs, summing to 7.0 min.", "BSE@G₀W₀@r²SCAN singlet exciton with its quasiparticle energies and ground state (15 atoms, 4×4×4 k-mesh, 19 valence and 8 conduction bands, 467 empty bands in the screening, 100 eV screening cutoff): 5.5 min on 16 vCPUs (AMD EPYC).", "r²SCAN+SOC single point with band energies (15 atoms, 4×4×4 k-mesh, with a search for the band edges over many further k-points): 2.5 min on 16 vCPUs (Intel Xeon).", "Together these used 11 vCPU-hours."]}}